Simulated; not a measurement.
{"formula": "Ca3Co2Sn7", "space_group": "Cmmm", "property": "Mössbauer parameters", "of": {"nucleus": "119Sn"}, "method": {"name": "r²SCAN", "program": "dft", "known_error": "In our tests its isomer shifts missed 27 measured ones by 0.12 mm/s on average, and its splittings were typically a quarter off, and too large for tin(II)."}, "notes": ["The parameters are for atoms at rest. Velocities are for the γ ray of 23.87 keV. The splitting has the sign of eQVzz, for the excited level's tabulated quadrupole moment Q of −132 mb (Stone, IAEA, INDC(NDS)-0833, 2021). A site's number counts its element's sites in the structure's order.", "The hyperfine field rests on the calculated magnetic order, leaves out its orbital and dipolar parts, and isn't given as a value. At Sb in Pd₂MnSb it was 15% too large (Phys. Rev. C 13, OSTI 7362589).", "The isomer shift is against CaSnO₃ or SnO₂, from the density at the nucleus by a straight line that is fitted to the measured shifts of 27 sites. How well it ranks similar crystals hasn't been tested.", "Spin–orbit coupling is left out, which can move the gradients at and beside Sn. In our tests it moved some heavy elements' by next to nothing, and Bi's in Bi₂Se₃ by over half.", "The gradients are those of the magnetic state, whose order, uneven filling of the orbitals or slight distortion can give a site a gradient or an asymmetry that the structure's symmetry forbids.", "The remaining notes are on the crystal's structure and ground state.", "r²SCAN puts the magnetic metals Cr, Fe and Co too low in energy beside many of their compounds, so one that has been made can seem unstable, most of all where that element is among its competing phases. r²SCAN puts grey tin, the reference for Sn, about 0.1 eV per atom too far below white tin, the metal (against the real difference in Mehl et al., arXiv:2010.07168). So a metal's formation energy can be about 0.1 eV too high for each Sn atom, as our fit to measured intermetallics also finds, with a wide scatter. That changes its energy above the hull only where elemental Sn is a competing phase."], "caution": "The crystal's structure or ground state is in some doubt; see the notes after the results.", "structure": {"cell": {"a": 4.591, "b": 27.288, "c": 4.595}, "sites": [["Ca", "2a", 0, 0, 0], ["Ca", "4j", 0, 0.3157, 0.5], ["Co", "4i", 0, 0.1272, 0], ["Sn", "2c", 0.5, 0, 0.5], ["Sn", "4i", 0, 0.2172, 0], ["Sn", "4i", 0, 0.4094, 0], ["Sn", "4j", 0, 0.0889, 0.5]], "relaxed_in": "r²SCAN", "starting_structure": "a calculated one, made by putting other elements into a structure from the Materials Project or the Crystallography Open Database and relaxing it with the learned potential PET-OMat"}, "values": {"sites": {"Sn1": {"isomer_shift_mm_per_s": 2.46, "quadrupole_splitting_mm_per_s": -0.79, "Vzz_1e21_V_per_m2": 9.58, "asymmetry": 0.06, "Vzz_axis": "along b", "contact_hyperfine_field_T": null}, "Sn2": {"isomer_shift_mm_per_s": 1.98, "quadrupole_splitting_mm_per_s": -1.03, "Vzz_1e21_V_per_m2": 12.0, "asymmetry": 0.47, "Vzz_axis": "along a", "contact_hyperfine_field_T": null}, "Sn3": {"isomer_shift_mm_per_s": 2.11, "quadrupole_splitting_mm_per_s": -2.03, "Vzz_1e21_V_per_m2": 22.8, "asymmetry": 0.68, "Vzz_axis": "along c", "contact_hyperfine_field_T": null}, "Sn4": {"isomer_shift_mm_per_s": 2.12, "quadrupole_splitting_mm_per_s": -2.05, "Vzz_1e21_V_per_m2": 23.8, "asymmetry": 0.5, "Vzz_axis": "along a", "contact_hyperfine_field_T": null}}, "mean_isomer_shift_mm_per_s": 2.13}, "ground_state": {"method": "r²SCAN", "program": "dft", "energy_above_hull_meV_per_atom": 80, "magnetic_order": "antiferromagnetic", "kind_of_order_is_decided_in_this_method": false}, "notes_on_the_results": {"notes": ["At Sn1 the calculation gives a contact hyperfine field of zero.", "At Sn2 the calculation gives a contact hyperfine field of size 3.7 T.", "At Sn3 the calculation gives a contact hyperfine field of size 3.0 T.", "At Sn4 the calculation gives a contact hyperfine field of zero.", "By Löwdin's projections, Sn2's valence shell holds 1.43 s and 3.02 p electrons, of which the p orbital along the axis of Vzz holds 0.89 electrons, and the two across it 1.07 each on average; Sn3's valence shell holds 1.48 s and 2.76 p electrons, of which the p orbital along the axis of Vzz holds 0.77 electrons, and the two across it 0.99 each on average; Sn4's valence shell holds 1.48 s and 2.75 p electrons, of which the p orbital along the axis of Vzz holds 0.76 electrons, and the two across it 0.99 each on average. These counts move charge from anions to cations, so they compare only between sites with like neighbours, and to about 0.03 electron. In our tests such counts followed large changes of a gradient, but not always those of about 10%. In a few test crystals an s electron was worth about +3.6 mm/s of shift, and a p electron −0.4.", "The remaining notes are on the crystal's structure and ground state.", "The magnetic order is undecided, since the lowest states are too close to rank with confidence. DFT often gives a metal weak moments that the real one lacks, so this one's may not be real."]}, "run_times": {"this_property": ["r²SCAN single point with electric field gradients, 2 runs (24 atoms, spin-polarised): 84 s (240 k-points) and 2.6 min (360 k-points) on 16 vCPUs (AMD EPYC).", "r²SCAN single point (24 atoms, 240 k-points, spin-polarised): 2.0 min on 16 vCPUs (AMD EPYC).", "Together these used 97 vCPU-minutes."]}}